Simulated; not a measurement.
{"formula": "CuV4O11", "space_group": "Cm", "property": "lattice thermal conductivity", "of": {"temperature_K": 300}, "method": {"name": "harmonic phonons by finite displacements in r²SCAN", "program": "Our DFT code for the forces and phonopy 4.13 for the interpolation, with our own scripts for the force constants and sums", "known_error": "In our tests of r²SCAN, 11 of 136 crystals with a measured structure had an imaginary mode, and in 7 crystals whose lowest mode was at 20i to 73i cm⁻¹, VASP's lay within 9 cm⁻¹ of it."}, "notes": ["Wavevectors q are in the reciprocal axes of the conventional cell.", "The remaining notes are on the crystal's structure and ground state.", "r²SCAN can choose the wrong magnetic order, or give one to a crystal that really has none."], "caution": "Some of these results are doubtful; see the notes after them.", "values": {"conductivity_W_per_m_K": null}, "structure": {"cell": {"a": 15.098, "b": 3.519, "c": 7.192, "beta": 105.97}, "sites": [["Cu", "2a", 0, 0, 0], ["V", "2a", 0.1112, 0, 0.667], ["V", "2a", 0.3372, 0, 0.6906], ["V", "2a", 0.6725, 0, 0.3565], ["V", "2a", 0.8771, 0, 0.3373], ["O", "2a", 0.0049, 0, 0.5219], ["O", "2a", 0.0957, 0, 0.8857], ["O", "2a", 0.1893, 0, 0.4347], ["O", "2a", 0.2622, 0, 0.8146], ["O", "2a", 0.3767, 0, 0.4111], ["O", "2a", 0.4421, 0, 0.8529], ["O", "2a", 0.5734, 0, 0.1948], ["O", "2a", 0.6391, 0, 0.6125], ["O", "2a", 0.7538, 0, 0.2234], ["O", "2a", 0.828, 0, 0.601], ["O", "2a", 0.9155, 0, 0.147]], "relaxed_in": "r²SCAN", "starting_structure": "a calculated one from the Materials Project"}, "ground_state": {"method": "r²SCAN", "program": "our DFT code", "energy_above_hull_meV_per_atom": 33, "magnetic_order": "ferromagnetic", "kind_of_order_is_decided_in_this_method": false}, "notes_on_the_results": {"notes": ["No conductivity was calculated, since the Boltzmann equation needs every phonon to be real.", "There are imaginary modes at 4 of the 6 wavevectors that were calculated. The lowest calculated mode is 90i cm⁻¹ at q = (0, 0, 1/2). It has 66% of its kinetic energy on V and 33% on O, and moves the atoms mostly along b. V moves furthest. So the crystal would distort at 0 K, unless zero-point motion prevents it. Heat can make such a structure stable, which harmonic phonons can't show.", "The remaining notes are on the crystal's structure and ground state.", "The magnetic order is undecided, since the lowest states are too close to rank with confidence.", "Without a U, the gap in r²SCAN of a compound with moments on an open d shell can be several times too narrow."]}, "run_times": {"this_property": ["Our DFT code, r²SCAN single point, 257 runs (spin-polarised): from 27 s (16 atoms, 160 k-points) to 2.2 min (32 atoms, 80 k-points) on 16 vCPUs (AMD EPYC), summing to 4.6 h.", "Our DFT code, PBEsol+U single point, 4 runs (16 atoms, spin-polarised): from 13 s (36 k-points, light settings) to 20 s (60 k-points) on 4 vCPUs (AMD EPYC), summing to 60 s.", "Our DFT code, PBEsol+U single point (16 atoms, 225 k-points, spin-polarised): 22 s on 16 vCPUs (AMD EPYC).", "Our DFT code, PBEsol+U search for the lowest filling of the orbitals, 2 runs (16 atoms, 15 k-points, spin-polarised, light settings): 11 to 26 s each on 4 vCPUs (AMD EPYC).", "Our DFT code, PBEsol+U relaxation (16 atoms, 60 k-points, spin-polarised, 10 steps): 26 s on 16 vCPUs (AMD EPYC).", "Our DFT code, PBEsol+U single point with band energies, 2 runs (16 atoms, 225 k-points, spin-polarised): 21 s (bands at 20 k-points) and 26 s (bands at 90 k-points) on 16 vCPUs (AMD EPYC).", "Our DFT code, PBEsol+U DFPT permittivity and Born charges with their ground state (16 atoms, 135 k-points, 240-point k-mesh for the field's response in a reduced basis, spin-polarised): 5.0 min on 16 vCPUs (AMD EPYC).", "phonopy, phonon spectrum and thermal properties from given force constants (16 atoms): 9 s on 4 vCPUs (AMD EPYC).", "phonopy, phonon density of states from given force constants (16 atoms): 4 s on 4 vCPUs (AMD EPYC).", "Together these used 76 vCPU-hours."]}}